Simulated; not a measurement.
{"defect": "F in place of O", "place": "9.8 Å from the electrode's outer plane at interface 1, in the monoclinic ZrO₂", "stack": "monoclinic ZrO₂(010) between TiN(001) electrodes", "series": ["F in place of O, in a stack of monoclinic ZrO₂(010) between TiN(001) electrodes, by its depth", "Impurities in place of O in the middle of the oxide, in a stack of monoclinic ZrO₂(010) between TiN(001) electrodes, by the element", "F in place of O in the middle of the oxide, for monoclinic ZrO₂ between electrodes, by the electrode"], "model": "The clean cell has 288 atoms and an area of 108 Å², with sides of 10.7 and 10.8 Å. It repeats the electrode and the oxide with no vacuum, so it's a shorted capacitor with two interfaces, whose outer planes of metal are 21.6 Å apart. The electrode is 5 atomic planes of rock-salt TiN(001). It's strained by +3.3% and −2.3% in the plane, to fit the oxide, which has r²SCAN's lattice. The oxide has its exact formula, with no further oxygen for the electrode. From interface 1 to 2, its planes of 8 cations have 12, 12, 16, 16, 16, 16, 13 and 11 O atoms before, between and after them. The electrode has drawn O outwards, so that the oxide's outer layers are rebuilt and have O vacancies of their own. The learned potential PET-MAD annealed its faces from 2200 K, with springs that kept the electrode whole and the layers from mixing. r²SCAN took the lowest of 3 such stacks, tried 14 local disturbances on it (none of the last round lowered it by over 0.06 eV), and relaxed its atoms and period. It is one model, and a real interface has many structures. This stack's scavenging energies on an inner site of N are for the electrode's middle plane. ", "method": "Plane-wave PAW DFT, with waves that fade out about a cutoff of 510 eV and end at 561, a shifted 2×2×1 k-mesh and 0.2 eV of Gaussian smearing, extrapolated to none. The meta-GGA r²SCAN and the screened hybrid HSE06 each relaxed all the atoms, and the meta-GGA LAK is a single point on r²SCAN's structures. Each functional's last run had a search for lower electronic states, and a free spin unless a note says otherwise. A hybrid gives the oxide the widest gap of these, and is the least suited to the metal. The learned potential PET-MAD relaxed 12 starts at this site. r²SCAN relaxed 1 of the resulting forms, and then the lowest with its ions moved as for a higher and a lower charge. HSE06 began from r²SCAN's lowest, from any near rival of another charge, and with those moves if a level lay near the Fermi level. Before r²SCAN's lowest form was chosen, another learned potential relaxed 64 distortions of the best so far, which gave no new form to try. The lattice is the clean stack's. Every formation energy includes r²SCAN's step to a 4×4×1 mesh, which is −0.01 eV. The oxide's band edges are its bulk's in the same functional, lined up by the potential at its inner atoms. The cell is neutral, so any charge on the defect comes from the electrodes, whose Fermi level sets it. Every value is for this cell's 9.2 × 10¹³ defects per cm², with no correction to a lone defect. Inside the oxide that density favours smaller charges, lowers a positive defect's levels and raises a negative one's. No value has vibrations or temperature.", "known_errors": "Against 10 measured barriers for electrons, in stacks with stoichiometric interfaces, HSE06 was 1.34 eV off on average (42% of their size), mostly too low. That failed our check, as it did no better between like cases than predicting no change. Against 8 measured barriers for electrons, in stacks with oxidised interfaces, HSE06 was 0.80 eV off on average (25% of their size), mostly too low. That failed our check, as it did no better between like cases than predicting no change. A defect's shift of the barrier had the measured sign in 9 of 9 cases in HSE06, as a median over sites, though 7 of those medians were under 0.1 eV. No formation energy or size of a shift was checked. Where this model's barriers differ from a real gate's, a defect inside the oxide can take another charge there, and its energy differs by about its charge times that. In r²SCAN, doubling the cell's area (at one k-point) lowered the formation energies of charged defects inside the oxide by 0.07 to 0.21 eV in HfO₂ (four cases, averaging 3.5% of their mean size) and by 0.4 to 0.5 eV in SiO₂ (three, 23%). It moved two in amorphous Al₂O₃ by −0.1 and +0.7 eV, the second of which had rebuilt the small cell's glass, and two at an interface by up to 0.06 eV. A harder search, from other random starts, agreed within 0.02 eV in 22 of 23 sampled cases, and lowered one O vacancy in a glass by 1.4 eV (23%). Both used only PET-MAD. Further starts from another learned potential lowered 5 of 50 cases by over 0.1 eV, by a median of 0.4 eV (19%) and up to 4.8, and the method says whether this case had those. No search annealed, so a lower form can still be missed, above all in a glass.", "notes": ["In HSE06 and r²SCAN the bonding also changed over 5 Å from the defect (O122–Zr134, N116–Zr134, Zr134–O137 and Zr134–O148), which is particular to this model, and the bands' shifts include that dipole.", "In LAK and r²SCAN the oxide's inner atoms hold a little charge at the Fermi level, in the tails of the electrode's states or in states of their own."], "conventions": "A formation energy exchanges atoms with F₂ molecules and O₂ molecules. Edges and peaks count from the Fermi level, and the near atoms' places from the defect, with z rising through the oxide from interface 1 to 2. The barrier runs from the Fermi level to the oxide's conduction edge, and HSE06's is for its own relaxed stack. The bands' shift fades towards a far electrode because the two are shorted. A peak is one in the density of Kohn–Sham states on the oxide's atoms near the defect, between −5 and +2.8 eV, and isn't a charge transition level. An orbital of both spins that lay wholly on those atoms would count as two states. The defect's charge state counts from the clean site, and is inferred from the count of electrons, the spin and the electrode's gain of Bader electrons, where those agree. Other charge states are given if they were found within 0.7 eV in r²SCAN, or 0.35 in HSE06. The electrode's gain is a tenth to four fifths of the charge, since the oxide's polarisation offsets part of it, and its outer layer can take part.", "the_site_in_the_clean_stack_in_r²SCAN": [{"atom": "O199", "bonds_angstrom": ["Zr 2.09", "Zr 2.10", "Zr 2.15"], "bader_charge": -1.32}], "formation_energy_eV": {"HSE06": 0.55, "LAK": 0.46, "r²SCAN": 0.51}, "inferred_charge_state": {"HSE06": "+1", "LAK": "+1", "r²SCAN": "+1"}, "electron_barrier_of_the_clean_interface_eV": {"HSE06": 0.67, "LAK": 0.39, "r²SCAN": 0.38}, "agreement_of_the_functionals": {"formation_energy": "the same sign in all, with a spread of 0.09 eV, or 18% of its mean size"}, "relaxed_structure": {"HSE06": {"bonds_angstrom": {"F289": {"Zr207": 2.18, "Zr203": 2.26, "Zr183": 2.38}}, "new_bonds_between_host_atoms_angstrom": {"O122–Zr134": 2.59}, "largest_move_of_a_host_atom_angstrom": {"within 5 Å": 0.24, "beyond": 0.23}, "near_atoms_angstrom": {"F289": [0.0, 0.0, 0.0], "Zr207": [-0.02, 1.79, 1.24], "Zr203": [-1.79, -1.17, 0.73], "Zr183": [1.1, -1.25, -1.7], "O189": [-0.47, -2.37, -0.56], "O211": [-1.7, 0.59, 1.88], "O187": [2.59, -0.09, -0.79], "O188": [-2.66, -0.04, -0.74], "O223": [0.92, 0.59, 2.58], "O175": [0.85, 0.55, -2.67], "O195": [1.23, 2.56, -0.28], "O191": [-1.43, 2.54, -0.31], "O219": [-0.36, -2.01, 2.14], "O194": [2.18, -2.56, -0.34], "Zr179": [2.59, 1.63, -1.96], "Zr205": [0.89, -3.42, 1.12], "Zr180": [-2.72, 1.69, -1.87]}}, "r²SCAN": {"bonds_angstrom": {"F289": {"Zr207": 2.19, "Zr203": 2.26, "Zr183": 2.36}}, "new_bonds_between_host_atoms_angstrom": {"N116–Zr134": 2.84, "O122–Zr134": 2.45, "Zr134–O137": 2.7}, "broken_bonds_angstrom": {"Zr134–O148": 2.96}, "largest_move_of_a_host_atom_angstrom": {"within 5 Å": 0.24, "beyond": 0.38}}}, "electrons": {"HSE06": {"oxide_edges_nearest_the_defect_in_the_clean_stack_eV": {"valence": -4.55, "conduction": 0.66}, "those_edges_as_the_layer_of_defects_shifts_them_eV": {"valence": -4.74, "conduction": 0.47}, "peaks_that_it_adds_in_that_gap": "none found", "bader_electrons_gained_by_the_electrode": 0.38, "bader_charges": {"F289": -0.82, "Zr207": 2.73, "Zr203": 2.75, "Zr183": 2.73}, "their_changes_from_the_clean_stack": {"Zr207": 0.0, "Zr203": 0.01, "Zr183": 0.01}, "spin_on_the_near_atoms_muB": 0.0, "shift_of_the_oxide's_bands_eV_by_distance_from_that_interface": {"5 Å": -0.11, "8 Å": -0.16, "11 Å": -0.19, "14 Å": -0.15, "17 Å": -0.09}}, "LAK": {"oxide_edges_nearest_the_defect_in_the_clean_stack_eV": {"valence": -3.9, "conduction": 0.38}, "those_edges_as_the_layer_of_defects_shifts_them_eV": {"valence": -4.06, "conduction": 0.23}, "peaks_that_it_adds_in_that_gap": "none found", "bader_electrons_gained_by_the_electrode": 0.37, "bader_charges": {"F289": -0.82, "Zr207": 2.72, "Zr203": 2.73, "Zr183": 2.72}, "their_changes_from_the_clean_stack": {"Zr207": 0.0, "Zr203": 0.01, "Zr183": 0.0}, "spin_on_the_near_atoms_muB": 0.0, "shift_of_the_oxide's_bands_eV_by_distance_from_that_interface": {"5 Å": -0.07, "8 Å": -0.13, "11 Å": -0.16, "14 Å": -0.13, "17 Å": -0.08}}, "r²SCAN": {"oxide_edges_nearest_the_defect_in_the_clean_stack_eV": {"valence": -3.79, "conduction": 0.37}, "those_edges_as_the_layer_of_defects_shifts_them_eV": {"valence": -3.95, "conduction": 0.21}, "peaks_that_it_adds_in_that_gap": "none found", "bader_electrons_gained_by_the_electrode": 0.36, "bader_charges": {"F289": -0.81, "Zr207": 2.68, "Zr203": 2.7, "Zr183": 2.69}, "their_changes_from_the_clean_stack": {"Zr207": 0.0, "Zr203": 0.01, "Zr183": 0.01}, "spin_on_the_near_atoms_muB": 0.0, "shift_of_the_oxide's_bands_eV_by_distance_from_that_interface": {"5 Å": -0.08, "8 Å": -0.13, "11 Å": -0.17, "14 Å": -0.13, "17 Å": -0.09}}}, "run_times": ["search of the defect's forms with the learned potential PET-MAD (288 atoms): 175 s on 16 vCPUs (AMD EPYC).", "relaxation with r²SCAN (288 atoms): 156 s on 16 vCPUs (AMD EPYC).", "single point with r²SCAN, 5 runs (288 atoms): 542 to 1,767 s each on 32 vCPUs (AMD EPYC, AMD EPYC 9755).", "relaxation with r²SCAN, 5 runs (288 atoms): 339 to 1,152 s each on 32 vCPUs (AMD EPYC, AMD EPYC 9755, Intel Xeon).", "relaxations with a learned potential, and not DFT (288 atoms): 10 s on one shared H100.", "single point with HSE06, 2 runs (288 atoms): 288 to 314 s each on one H200.", "relaxation with HSE06 (288 atoms): 131 s on one H100.", "relaxation with HSE06 (288 atoms): 2,825 s on 60 vCPUs (AMD EPYC).", "single point with HSE06 (288 atoms): 298 s on one H100.", "single point with LAK, 2 runs (288 atoms): 827 to 1,502 s each on 32 vCPUs (AMD EPYC, AMD EPYC 9755)."]}